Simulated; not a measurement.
{"material": "amorphous Al₅₀Si₅₀ oxynitride with 50% N", "nominal_atomic_percent": {"Al": 20.83, "N": 29.17, "O": 29.17, "Si": 20.83}, "how_its_cells_were_made": "The learned potential PET-MAD-S 1.6 cooled 6 melts of about 96 atoms (starting temperature 3800 to 4400 K) at 84 to 97 K/ps, with its pressure corrected to DFT's, to 45% of their starting temperature, and then to 300 K in a few ps. VASP, in r²SCAN+rVV10 without spin, then relaxed each glass's atoms and volume at 0 K. Springs kept the hot anions from pairing. So fast a quench leaves more disorder than a real glass has, and the composition may really crystallise or unmix.", "cell": "Number 6 of 6. One cell's values scatter about the glass's.", "atoms_in_the_cell": {"Al": 20, "N": 28, "O": 28, "Si": 20}, "structure": {"method": "A learned potential's quench, last relaxed in r²SCAN+rVV10 by our DFT code.", "cubic_cell_side_angstrom": 10.381, "positions_angstrom": {"Al": [[8.91, 7.5, 3.12], [9.61, 4.51, 3.76], [0.5, 10.25, 1.13], [9.1, 2.29, 1.69], [10.35, 5.48, 1.09], [9.02, 4.06, 6.75], [3.84, 3.32, 2.47], [2.64, 0.74, 9.76], [6.6, 6.8, 1.51], [0.65, 10.03, 4.15], [4.94, 6.68, 9.47], [6.12, 1.79, 1.0], [2.56, 4.58, 4.68], [5.52, 7.72, 6.59], [8.12, 7.82, 10.1], [1.42, 8.03, 2.42], [5.66, 1.03, 3.6], [6.85, 3.97, 10.08], [6.81, 3.97, 2.86], [4.07, 3.67, 9.66]], "N": [[5.38, 4.93, 9.02], [2.97, 4.01, 0.84], [3.61, 5.18, 3.09], [9.4, 5.83, 2.58], [9.95, 8.8, 8.16], [0.38, 3.12, 1.75], [2.67, 2.01, 2.97], [6.73, 6.32, 6.73], [2.28, 9.81, 8.5], [10.33, 5.12, 7.44], [8.39, 3.04, 3.31], [1.73, 9.89, 2.48], [0.69, 0.02, 5.97], [2.03, 5.97, 5.73], [5.54, 2.61, 2.56], [9.56, 6.62, 9.86], [6.32, 5.22, 4.11], [2.54, 2.53, 9.29], [1.71, 7.12, 8.42], [9.2, 2.43, 5.98], [8.02, 4.42, 8.51], [5.74, 1.42, 5.41], [10.15, 0.92, 8.17], [8.02, 9.66, 9.82], [7.98, 8.17, 1.63], [4.5, 7.78, 8.11], [0.26, 4.3, 10.04], [10.34, 1.31, 3.75]], "O": [[1.54, 6.37, 1.56], [3.92, 3.57, 5.15], [4.38, 10.32, 3.26], [1.14, 1.24, 0.27], [1.42, 2.56, 6.65], [3.71, 0.56, 0.79], [9.22, 0.41, 1.51], [10.32, 8.5, 3.43], [5.36, 7.23, 2.61], [4.49, 6.96, 5.13], [6.2, 3.69, 6.69], [7.93, 7.42, 4.54], [6.65, 0.31, 1.77], [0.97, 3.87, 4.14], [6.52, 7.14, 10.14], [6.09, 9.16, 5.86], [4.06, 2.38, 7.36], [2.53, 7.68, 3.69], [6.77, 4.97, 1.29], [7.85, 0.45, 4.54], [7.7, 0.21, 7.28], [5.47, 2.66, 10.05], [2.65, 4.59, 7.84], [0.64, 8.63, 0.38], [3.91, 6.54, 0.5], [8.7, 5.0, 5.27], [2.73, 8.52, 6.28], [7.75, 2.59, 0.59]], "Si": [[0.37, 7.79, 9.3], [3.02, 5.62, 1.46], [7.89, 9.83, 1.14], [3.16, 0.45, 2.37], [8.85, 1.8, 4.44], [9.62, 5.09, 8.96], [7.4, 6.05, 5.17], [8.83, 10.17, 8.4], [0.11, 1.54, 6.6], [1.35, 3.08, 0.24], [1.07, 2.46, 3.17], [6.83, 0.19, 5.91], [2.57, 2.96, 7.67], [6.47, 4.94, 7.7], [0.78, 9.93, 7.63], [2.83, 7.34, 5.2], [4.96, 6.15, 3.72], [1.53, 5.73, 7.35], [4.99, 2.76, 6.07], [2.93, 8.32, 7.93]]}}, "density": {"method": "The volume that VASP's r²SCAN+rVV10 gave after the learned potential's quench.", "known_error": "It was 4% from the measured density (root mean square) in 45 oxide glasses and dense films.", "g_per_cm3": 2.88}, "thermal_conductivity": {"method": "Calculated by the harmonic theory of Allen and Feldman, in r²SCAN+rVV10 without spin, by our plane-wave PAW DFT code. That relaxed the cell's atoms again at its volume, to 0.003 eV/Å, and found its force constants by perturbation theory, at 500 eV and Γ. They were interpolated to 4×4×4 wavevectors, with the long-ranged forces of the Born charges. A mode's diffusivity sums its couplings to the others by the heat flux, and we gave that sum's delta function a Gaussian's standard deviation of 1.7 meV, which is four spacings of the lower half of the modes. The modes have Bose–Einstein statistics, and the structure is frozen at every temperature. Anharmonicity, the long free paths of sound waves, any electrons' heat and a film's interfaces are left out.", "known_error": "It usually reads low, and it failed its check on films. For about 55 bulk oxide glasses at room temperature, it gave a median 0.8 of the measured value, and 0.65 to 1.1 for eight in ten. About a quarter of those were measured as diffusivities, which we multiplied by our own heat capacities. For 19 oxide and nitride films the median was 0.8 too, but that range was 0.5 to 1.6, and it predicted the changes between one laboratory's films no better than assuming none. In–Zn and In–Ga–Zn oxides read 0.45 to 0.75, and no oxide of Hf or Zr could be checked. Other temperatures are nearly unchecked, and the cold values can be much lower still, as Si₃N₄'s was at 100 K.", "at_300_k_w_per_m_k": 1.27, "along_x_y_and_z_at_300_k_w_per_m_k": [1.3, 1.17, 1.34], "by_temperature_w_per_m_k": {"100 K": 0.485, "150 K": 0.771, "200 K": 0.989, "250 K": 1.15, "300 K": 1.27, "400 K": 1.43, "500 K": 1.53, "600 K": 1.59}}, "dielectric_response": {"method": "Perturbation theory in r²SCAN+rVV10 by our DFT code, on a shifted 2×2×2 mesh, with the ions' part from the harmonic modes at Γ. One soft mode can dominate that part in a cell.", "known_error": "These weren't themselves checked against measurements. In 356 oxide cells both constants were a median 2% above those of a method in VASP, whose static constant erred by about 25% against measured oxides. That one was 1.6 to 1.8 times too high for five of nine films with much La or Zr, and only 0.4 to 0.6 of the four highest measured constants, those of Nb₂O₅, SrTa₂O₆, LaLuO₃ and a bismuth borate.", "electronic_dielectric_constant": 3.25, "static_dielectric_constant": 8.7, "mean_born_charges_e": {"Al": 2.74, "N": -2.26, "O": -1.94, "Si": 3.14}}, "run_times": ["r²SCAN+rVV10 relaxation, perturbation theory with a field and Allen–Feldman sums in our DFT code (96 atoms): 313 s on 16 vCPUs (AMD EPYC)."]}